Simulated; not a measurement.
{"formula": "CaTi2Ir2", "space_group": "I4/mmm", "property": "Mössbauer parameters", "of": {"nucleus": "193Ir"}, "method": {"name": "r²SCAN", "program": "dft", "known_error": "These runs use's own PAW data, which differ from the ground state's."}, "notes": ["Spin–orbit coupling is left out, which can move the gradients at and beside Ir. In our tests it moved some heavy elements' by next to nothing, and Bi's in Bi₂Se₃ by over half."], "structure": {"cell": {"a": 4.226, "c": 10.849}, "sites": [["Ca", "2a", 0, 0, 0], ["Ti", "4d", 0, 0.5, 0.25], ["Ir", "4e", 0, 0, 0.3801]], "relaxed_in": "r²SCAN", "starting_structure": "a calculated one from the Open Quantum Materials Database"}, "values": {"sites": {"Ir": {"isomer_shift_mm_per_s": 2.97, "quadrupole_splitting_mm_per_s": -4.91, "Vzz_1e21_V_per_m2": -31.9, "asymmetry": 0, "Vzz_axis": "along c (towards a neighbouring Ir)"}}}, "ground_state": {"method": "r²SCAN", "program": "dft", "energy_above_hull_meV_per_atom": 0, "magnetic_order": "none"}, "notes_on_the_results": {"notes": ["The parameters are for atoms at rest. Velocities are for the γ ray of 73 keV. The splitting has the sign of eQVzz, for the ground level's tabulated quadrupole moment Q of +751 mb (Stone, IAEA, INDC(NDS)-0833, 2021).", "By Löwdin's projections in the DFT code, Ir's d orbitals hold 8.07 electrons, and dxy + dx²−y² − (dxz + dyz)/2 − dz² is +0.07, with z along the axis of Vzz. These counts move charge from anions to cations, so they compare only between sites with like neighbours, and to about 0.03 electron. A positive imbalance makes Vzz more positive, but uneven p orbitals, which aren't counted, often outweigh it.", "The isomer shift is against Ir metal, from the density at the nucleus by a straight line that is fitted to the measured shifts of 7 sites. So few sites make the known error itself unsure, and five of them are complex ions, which we calculated in salts of our own choice."]}, "run_times": {"this_property": ["r²SCAN single point with electric field gradients (5 atoms, 4,000 k-points): 77 s on 4 vCPUs (Intel Xeon).", "r²SCAN single point with electric field gradients on a coarser k-mesh as a check (5 atoms, 1,944 k-points): 23 s on 4 vCPUs (Intel Xeon).", "r²SCAN single point (5 atoms, 864 k-points): 13 s on 4 vCPUs (AMD EPYC).", "Together these used 7.5 vCPU-minutes."]}}